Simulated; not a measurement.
{"formula": "CuScSnSe3", "space_group": "Cmcm", "property": "band gap", "method": {"name": "HSE06, without phonons or spin–orbit coupling, but for the values that name the coupling", "program": "dft", "known_error": "In our tests on 80 compounds of Cu or Ag, HSE06 missed the measured gap by 0.35 eV on average, and was usually too narrow."}, "notes": ["HSE06's band edges were sought on its k-mesh, at points where the ground state's bands lie at or near their edges, and where its own levels pointed to a narrower gap. So a place that symmetry doesn't fix is usually taken from those bands, and is only rough.", "The change that spin–orbit coupling makes to the gap is from HSE06 made self-consistent with it.", "Coordinates of k are in the reciprocal axes of the conventional cell."], "values": {"band_gap_eV": 1.33, "gap_type": "indirect", "valence_top_at": "Γ", "conduction_bottom_at": "near k = (0.37, 1, 0)", "least_direct_gap_eV": 1.79, "least_direct_gap_at": "zone-boundary point k = (0, 1, 0)", "band_gap_with_spin_orbit_eV": 1.3, "least_direct_gap_with_spin_orbit_eV": 1.73}, "structure": {"cell": {"a": 3.914, "b": 13.302, "c": 10.116}, "sites": [["Cu", "4c", 0, 0.4699, 0.25], ["Sc", "4a", 0, 0, 0], ["Sn", "4c", 0, 0.7604, 0.25], ["Se", "4c", 0, 0.0805, 0.25], ["Se", "8f", 0, 0.3625, 0.0583]], "relaxed_in": "r²SCAN", "starting_structure": "a calculated one from the Open Quantum Materials Database"}, "ground_state": {"method": "r²SCAN", "program": "dft", "energy_above_hull_meV_per_atom": 50, "band_gap_eV": 0.87, "band_gap_with_spin_orbit_eV": 0.85, "magnetic_order": "none"}, "run_times": {"this_property": ["HSE06 single point with band energies, 2 runs (12 atoms): 14 s (20 k-points, bands at 1 k-point) and 59 s (81 k-points, bands at 7 k-points) on 16 vCPUs (Intel Xeon).", "HSE06 single point (12 atoms, 81 k-points): 34 s on 16 vCPUs (AMD EPYC).", "HSE06+SOC single point with band energies (12 atoms, 20 k-points, bands at 1 k-point): 54 s on 32 vCPUs (Intel Xeon).", "Together these used 57 vCPU-minutes."]}}